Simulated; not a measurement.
{"formula": "KEuPdO3", "space_group": "C2/m", "property": "refractive index and optical absorption", "method": {"name": "r²SCAN by independent particles, moved to HSE06's gap, without excitons, local fields, phonons or spin–orbit coupling", "program": "dft", "known_error": "We have no test on magnets, and in our tests on 54 other crystals with direct gaps over 1.2 eV, it missed the refractive index measured below the gap by 3% on average."}, "notes": ["Spin–orbit coupling, which is left out, splits a partly filled f shell, and may change the gap and this spectrum markedly.", "The onsets share the error of HSE06's gap. We have no test on trivalent europium, whose empty 4f level may set the gap, and in our tests on three chalcogenides of divalent europium, whose gaps start from 4f levels, HSE06 was 1 to 1.5 eV narrower than the measured gap.", "Coordinates of k are in the reciprocal axes of the conventional cell.", "The remaining notes are on the crystal's structure and ground state.", "r²SCAN puts Eu's filled 4f levels too high, which narrows the gap of a compound of divalent Eu or closes it, and its volume can be 5% too small. It also binds trivalent Eu too weakly, by about 0.6 eV for each Eu atom beyond its usual error, in our test against measurement.", "Beside the open 4f shell of trivalent Ce, Eu or Yb, the gap in r²SCAN usually opens at the 4f levels, and was 4 to 8 times too narrow in our tests on five oxides.", "r²SCAN can choose the wrong magnetic order, or give one to a crystal that really has none."], "caution": "Some of these results are doubtful; see the notes after them.", "values": {"refractive_index_at_long_wavelengths": 2.32, "electronic_permittivity": 5.41, "refractive_index_at_589_nm": 2.8, "refractive_index_at_589_nm_by_polarisation": {"nearly perpendicular to the ab plane": 2.23, "at 6° from a": 2.99, "along b": 3.1}, "birefringence_at_long_wavelengths": 0.442, "birefringence_at_589_nm": 0.862, "abbe_number": null, "onset_of_direct_absorption_at_1_per_μm_eV": 2.26, "onset_above_band_gap_eV": 0.22, "onset_of_direct_absorption_at_10_per_μm_eV": 2.34, "direct_absorption_at_589_nm_per_μm": 0, "efficiency_of_an_ideal_solar_cell_0.5_μm_thick_by_direct_absorption_percent": 16.4}, "structure": {"cell": {"a": 13.132, "b": 3.923, "c": 7.329, "beta": 104.64}, "sites": [["K", "4i", 0.1433, 0, 0.0639], ["Eu", "4i", 0.1509, 0, 0.577], ["Pd", "4i", 0.494, 0, 0.7229], ["O", "4i", 0.0057, 0, 0.3073], ["O", "4i", 0.3323, 0, 0.6321], ["O", "4i", 0.3477, 0, 0.2223]], "relaxed_in": "r²SCAN", "starting_structure": "a measured one from the Crystallography Open Database"}, "ground_state": {"method": "r²SCAN", "program": "dft", "energy_above_hull_meV_per_atom": 0, "magnetic_order": "ferromagnetic", "kind_of_order_is_decided_in_this_method": false}, "notes_on_the_results": {"notes": ["Every transition is moved up by 2.02 eV, which makes the least direct gap 2.18 eV, as in HSE06. The band gap in HSE06 is 2.03 eV, and without phonons nothing is absorbed between the two.", "The transition across r²SCAN's least direct gap, at the zone-boundary point k = (1, 0, 0), is forbidden or nearly so: its Kane energy 2|p|²/m is under 0.01 eV. The first transition at that point whose mean Kane energy is 1 eV or more lies 2.35 eV higher.", "Some polarisation reaches 1 per μm at 2.18 eV, and at 2.36 eV all of them do, a spread of 0.19 eV. The first polarisation lies along b and the last at 6° from c, 90° apart. In between, the strongest absorption falls back to 1.5 per μm, at 2.26 eV.", "Up to 9 eV, the mean ε₂, smoothed, has peaks of 6.9 at 2.5 eV, 3.8 at 4.6 eV, 3.7 at 5.5 eV and 6.3 at 7.8 eV.", "The mean index rises by 0.2661 from 656 to 486 nm, for an Abbe number of 6.8, which doesn't count, since the crystal absorbs at or near those wavelengths.", "Sunlight (AM1.5G) offers 13.8 mA/cm² above the band gap of 2.03 eV, of which a film 500 nm thick on a mirror, with no reflection at its front, absorbs 10.3 by direct transitions. With only the radiative loss of a perfect absorber with that gap, a film's efficiency would be 16.4%. That is as uncertain as the absorption near the edge.", "The shift exceeds the gap that it corrects, so the strength of the absorption near the edge is uncertain. Where that absorption is strong, the index is uncertain too, even at long wavelengths. In a magnet one shift for all transitions is crude, and those within an ion's own shell, which colour many such crystals, are missing. r²SCAN misplaces the f levels of Eu, so the transitions from or to them are unreliable.", "The remaining notes are on the crystal's structure and ground state.", "Its Eu has a moment of about 6 μB, which marks it as trivalent, or nearly so. The real trivalent ion has no moment in its ground state, since its orbital moment, which is left out here, cancels its spin. r²SCAN also puts its one empty majority-spin 4f level at or just above the Fermi level, which closes any real gap or makes it far too narrow.", "The magnetic order is undecided, since the lowest states are too close to rank with confidence."]}, "run_times": {"this_property": ["HSE06 single point with band energies (12 atoms, 36 k-points, bands at 4 k-points, spin-polarised): 50 s on 16 vCPUs (AMD EPYC).", "r²SCAN single point with independent-particle optics, 2 runs (12 atoms, 240 k-points, spin-polarised): 54 s (1 k-point for the optics, 49 empty bands) and 9.8 min (73 empty bands) on 16 vCPUs (AMD EPYC).", "Together these used 3.1 vCPU-hours."]}}